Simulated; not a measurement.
{"film": "organosilicate glass (SiCOH) with one methyl group to each Si", "guest": "Zr", "charge": "+1", "method": "Plane-wave PAW DFT in our DFT code, at Γ, in fixed periodic cells with one added atom of the guest. Many starts were proposed by a learned potential, and r²SCAN found every structure here, with a cutoff of 330 eV, coarse grids and a held total spin. Energies are single points at those structures, with a free spin and the program's search for lower electronic states, in r²SCAN, r²SCAN+rVV10 and PBEsol at 570 eV, and in HSE06 and DD-PBE0 at 510 eV. (The cutoffs are smooth, and the program's warnings quote their upper ends, 10% higher.) Another method may prefer another site, spin or path than r²SCAN's. DD-PBE0 is PBE0 with 1/ε∞ of exact exchange, here 0.47. A full shell with a wide gap was tested for a magnetic state only in r²SCAN. There is no spin–orbit coupling, and no thermal or zero-point term. A cell's highest filled and lowest empty Kohn–Sham levels are given where they lie at the guest, shifted for its images, which can put them outside the gap.", "cells": "The film is modelled by 5 periodic cells, with no surface, which were chosen from 12 for a low energy and a wide gap. Each was built from chosen groups, with no dangling bond, by Wooten, Winer and Weaire's bond switching on our own rough springs, at a chosen 1.3 g/cm³, so its chemistry is assumed, and a deposited film has more defects. The learned potential PET-MAD-S 1.6 then relaxed each, with or without a brief anneal, and kept whichever of 70 or more local disturbances lowered it, and r²SCAN+rVV10 relaxed it to zero stress. This record uses 3 of them.", "check_against_measurements": "This film and charge haven't been checked. In the method's main check, which it missed, singly charged ions' barriers in SiO₂ and As₂Se₃ were about a quarter too low. Six looser comparisons were from 56% too low to 31% too high, and four disputed or doubtful measurements were missed by factors of 2 to 9.", "known_errors": "Cells' barriers scatter by a median 21% of their mean. A missed chain leaves a barrier too high, and a missed site too low. Searched twice as hard from another seed, 11 barriers under 2.8 eV moved by a mean of 7% (37% at worst). Higher ones are usually too high: 11 moved by a mean of 12% (39% at worst), mostly downwards. The RPA, at r²SCAN's structures, differed from 113 full shells' barriers by a mean of 4%, and VASP's r²SCAN from 14 barriers by 1%. In cells four times as large, 9 barriers at charge +1 moved by a mean of 1.4%, and 3 other saddles weren't found again. Real films have rarer and deeper traps, and other defects, than a few small cells do.", "film_alone": {"atoms_in_a_cell": {"Si": 22, "C": 22, "O": 33, "H": 66}, "density_g_per_cm3": 1.5, "r²SCAN_permittivity_at_Γ_as_a_median_of_three_cells": {"static": 3.07, "optical": 2.14}, "gap_at_Γ_eV": {"r²SCAN": 6.06, "r²SCAN+rVV10": 5.91, "PBEsol": 5.47, "HSE06": 6.88, "DD-PBE0": 9.55}}, "definitions": "A cell's barrier is the highest top on the lowest chain of hops found that takes the guest from its lowest site to a site at least 10 Å away, and counts from the lowest site. The search, in r²SCAN, pulled the guest from the low sites in many directions, ran elastic bands between some of them, converged the saddles that mattered, and relaxed to both sides of each. The other methods were run only at the first site and r²SCAN's one or two highest tops, so they can miss their own highest. It's that atom's own barrier, with no field and no other defect. The charge is the whole cell's, and the barrier has no correction for its images. The film's strain energy is that of its atoms as they stand, with the guest taken away, over the untouched film. Its lasting change compares the last site with the first, each emptied and relaxed. Two of the film's atoms count as bonded up to 0.33 Å over their covalent radii's sum, unless both are Si, Ge, B or P and they share two or more N, O or C neighbours. A bond is listed as broken or made only if their distance also changes by over 0.5 Å, and a metal's contacts with metals, Si or Ge aren't listed.", "mean_barrier_eV": {"r²SCAN": 3.45, "r²SCAN+rVV10": 3.44, "PBEsol": 3.47, "HSE06": 3.5, "DD-PBE0": 3.5}, "methods_spread_percent_of_r²SCAN's": 2, "methods_agree_on_the_cells'_order": false, "rates": {"about": "log₁₀ of the rate a second of such a move, from each method's mean barrier, with an assumed prefactor of 10¹³ a second, no field, and the film and the charge unchanged. An error of 0.2 eV is 1.5 powers of ten at 400 °C.", "100 °C": {"r²SCAN": -33.6, "r²SCAN+rVV10": -33.5, "PBEsol": -33.9, "HSE06": -34.3, "DD-PBE0": -34.3, "r²SCAN's_slowest_and_fastest_cells": [-47.4, -23.0]}, "400 °C": {"r²SCAN": -12.8, "r²SCAN+rVV10": -12.8, "PBEsol": -13.0, "HSE06": -13.2, "DD-PBE0": -13.2, "r²SCAN's_slowest_and_fastest_cells": [-20.5, -6.9]}}, "by_cell": {"cell 1": {"search": "369 pulls (13 of them drawing together atoms of the film that had lost a bond) and 10 bands met 280 sites and 26 converged saddles, in 20,493 force calls, of which the last 8,405 gained little or nothing.", "barrier_eV": {"r²SCAN+rVV10": 2.65, "PBEsol": 2.93, "HSE06": 2.8, "DD-PBE0": 2.76}, "r²SCAN": {"lowest_site": {"film's_bonds_changed": {"broken": {"C–H": 1}}, "cell's_moment_μB": 1.0, "guest's_Hirshfeld_moment_μB": 0.76, "highest_filled_level": {"over_the_film's_valence_edge_eV": 2.32, "share_on_the_guest": 0.66}, "lowest_empty_level": {"over_the_film's_valence_edge_eV": 3.93, "share_on_the_guest": 0.65}, "film's_strain_energy_eV": 5.91}, "highest_top": {"distance_from_the_lowest_site_Å": 7.8, "film's_bonds_changed_since_then": {"made": {"C–H": 1}}, "neighbours_Å": "H 2.19, H 2.22, O 2.24, H 2.33", "guest's_Bader_charge_e": 1.04, "cell's_moment_μB": 3.0, "guest's_Hirshfeld_moment_μB": 2.34, "highest_filled_level": {"over_the_film's_valence_edge_eV": 2.05, "share_on_the_guest": 0.71}, "lowest_empty_level": {"over_the_film's_valence_edge_eV": 3.31, "share_on_the_guest": 0.69}, "film's_strain_energy_eV": 0.8}, "hops": [{"top_is": "the highest point of a pull or a band, as no saddle converged", "guest_moves_Å": 1.5, "film's_largest_move_Å": 1.8, "lesser_sites_passed": 2}, {"neighbours_at_the_top_Å": "H 1.84, C 2.13, O 2.21, H 2.48, H 2.61", "guest_moves_Å": 2.0, "film's_largest_move_Å": 4.0, "lesser_sites_passed": 1}, {"top_is": "the highest point of a pull or a band, as no saddle converged", "guest_moves_Å": 0.9, "film's_largest_move_Å": 2.3}, {"top_is": "the highest point of a pull or a band, as no saddle converged", "neighbours_at_the_top_Å": "H 1.81, O 2.19, C 2.23, H 2.26, O 2.39, H 2.40, O 2.83", "neighbours_there_Å": "H 1.85, O 2.24, H 2.26, C 2.26, O 2.30, H 2.40, H 2.59, H 2.65", "guest_moves_Å": 2.3, "film's_largest_move_Å": 4.3, "lesser_sites_passed": 2}, {"top_is": "the highest point of a pull or a band, as no saddle converged", "neighbours_at_the_top_Å": "H 1.80, O 2.26, H 2.28, C 2.33, C 2.34, O 2.46", "guest_moves_Å": 4.8, "film's_largest_move_Å": 7.4, "lesser_sites_passed": 3}, {"neighbours_at_the_top_Å": "H 2.19, H 2.22, O 2.24, H 2.33", "neighbours_there_Å": "H 1.83, C 2.14, H 2.22, O 2.22, H 2.63", "guest_moves_Å": 5.6, "film's_largest_move_Å": 6.0, "lesser_sites_passed": 19}], "film's_bonds_changed_at_the_end": {"broken": {"C–H": 1}, "made": {"C–H": 1}}, "lasting_change_in_the_film_eV": 0.08}}, "cell 2": {"search": "157 pulls (22 of them drawing together atoms of the film that had lost a bond) and 6 bands met 153 sites and 1 converged saddles, in 9,349 force calls, of which the last 7,530 gained little or nothing.", "barrier_eV": {"r²SCAN+rVV10": 4.48, "PBEsol": 4.6, "HSE06": 4.6, "DD-PBE0": 4.6}, "r²SCAN": {"lowest_site": {"film's_bonds_changed": {"broken": {"C–H": 1}}, "neighbours_Å": "H 1.86, C 2.24, O 2.28, O 2.33, O 2.40, H 2.59", "guest's_Bader_charge_e": 1.95, "cell's_moment_μB": 1.0, "guest's_Hirshfeld_moment_μB": 0.81, "highest_filled_level": {"over_the_film's_valence_edge_eV": 2.21, "share_on_the_guest": 0.67}, "lowest_empty_level": {"over_the_film's_valence_edge_eV": 3.66, "share_on_the_guest": 0.63}, "film's_strain_energy_eV": 5.84}, "highest_top": {"distance_from_the_lowest_site_Å": 9.3, "film's_bonds_changed_since_then": "none", "guest's_Bader_charge_e": 1.44, "cell's_moment_μB": 1.0, "guest's_Hirshfeld_moment_μB": 1.53, "highest_filled_level": {"over_the_film's_valence_edge_eV": 2.31, "share_on_the_guest": 0.6}, "film's_strain_energy_eV": 5.66}, "hops": [{"top_eV": 1.53, "top_is": "the highest point of a pull or a band, as no saddle converged", "neighbours_at_the_top_Å": "H 1.85, C 2.29, O 2.32, O 2.33, H 2.44, H 2.56, H 2.64", "next_site_eV": 1.34, "guest_moves_Å": 3.5, "film's_largest_move_Å": 2.3, "lesser_sites_passed": 1}, {"top_eV": 3.97, "top_is": "the highest point of a pull or a band, as no saddle converged", "neighbours_at_the_top_Å": "H 1.83, H 2.11, O 2.29, O 2.31, H 2.40, O 2.42, H 2.56, O 2.91", "next_site_eV": 3.19, "guest_moves_Å": 4.1, "film's_largest_move_Å": 3.0, "lesser_sites_passed": 2}, {"top_is": "the highest point of a pull or a band, as no saddle converged", "next_site_eV": 3.68, "neighbours_there_Å": "H 1.84, H 2.20, H 2.21, H 2.42, O 2.44, O 2.50", "guest_moves_Å": 3.4, "film's_largest_move_Å": 4.3, "lesser_sites_passed": 1}], "film's_bonds_changed_at_the_end": "none", "lasting_change_in_the_film_eV": 4.4}}, "cell 3": {"search": "418 pulls (74 of them drawing together atoms of the film that had lost a bond) and 9 bands met 302 sites and 17 converged saddles, in 25,417 force calls, of which the last 8,419 gained little or nothing.", "barrier_eV": {"r²SCAN": 3.21, "r²SCAN+rVV10": 3.2, "PBEsol": 2.87, "HSE06": 3.11, "DD-PBE0": 3.14}, "r²SCAN": {"lowest_site": {"film's_bonds_changed": {"broken": {"Si–O": 2, "C–H": 1}, "made": {"Si–C": 1, "Si–H": 1}}, "guest's_Bader_charge_e": 2.13, "cell's_moment_μB": 1.0, "guest's_Hirshfeld_moment_μB": 0.8, "highest_filled_level": {"over_the_film's_valence_edge_eV": 2.17, "share_on_the_guest": 0.67}, "lowest_empty_level": {"over_the_film's_valence_edge_eV": 4.13, "share_on_the_guest": 0.66}, "film's_strain_energy_eV": 10.05}, "highest_top": {"distance_from_the_lowest_site_Å": 0.9, "film's_bonds_changed_since_then": {"made": {"Si–O": 1}}, "neighbours_Å": "O 1.98, O 2.16, O 2.19, O 2.19, O 2.44", "guest's_Bader_charge_e": 2.14, "cell's_moment_μB": 1.0, "guest's_Hirshfeld_moment_μB": 0.8, "highest_filled_level": {"over_the_film's_valence_edge_eV": 1.95, "share_on_the_guest": 0.69}, "lowest_empty_level": {"over_the_film's_valence_edge_eV": 3.58, "share_on_the_guest": 0.65}, "film's_strain_energy_eV": 12.7}, "hops": [{"top_eV": 3.21, "top_is": "the highest point of a pull or a band, as no saddle converged", "neighbours_at_the_top_Å": "O 1.98, O 2.16, O 2.19, O 2.19, O 2.44", "next_site_eV": 1.05, "neighbours_there_Å": "O 1.95, O 1.97, O 2.31, O 2.36, O 2.41", "guest_moves_Å": 1.1, "film's_largest_move_Å": 3.0}, {"top_eV": 2.86, "next_site_eV": 0.68, "neighbours_there_Å": "O 1.94, O 2.28, O 2.31, O 2.48, Si 2.57, H 2.58", "guest_moves_Å": 1.1, "film's_largest_move_Å": 4.0, "lesser_sites_passed": 2}, {"top_eV": 2.5, "next_site_eV": 1.19, "neighbours_there_Å": "O 1.94, O 2.28, O 2.29, H 2.48, Si 2.69", "guest_moves_Å": 1.2, "film's_largest_move_Å": 2.7, "lesser_sites_passed": 2}, {"top_eV": 2.89, "top_is": "the highest point of a pull or a band, as no saddle converged", "neighbours_at_the_top_Å": "O 2.21, O 2.21, O 2.23", "next_site_eV": 1.62, "neighbours_there_Å": "H 2.28, O 2.39, O 2.44, O 2.47, O 2.50", "guest_moves_Å": 3.2, "film's_largest_move_Å": 2.9, "lesser_sites_passed": 2}, {"top_eV": 2.77, "next_site_eV": 1.67, "neighbours_there_Å": "H 2.14, O 2.31, O 2.32, O 2.34", "guest_moves_Å": 5.2, "film's_largest_move_Å": 2.0, "lesser_sites_passed": 11}, {"top_eV": 2.69, "top_is": "the highest point of a pull or a band, as no saddle converged", "neighbours_at_the_top_Å": "H 2.20, H 2.34, O 2.38, H 2.60, O 2.83", "next_site_eV": 2.07, "neighbours_there_Å": "O 2.29, H 2.31, O 2.38, H 2.52", "guest_moves_Å": 5.9, "film's_largest_move_Å": 1.9, "lesser_sites_passed": 2}], "film's_bonds_changed_at_the_end": {"broken": {"Si–C": 1, "Si–H": 1}, "made": {"Si–O": 2, "C–H": 1}}, "lasting_change_in_the_film_eV": -6.98}}}, "doubts": ["Some of these results are doubtful; see the notes after them."], "notes_on_the_results": {"doubts": ["At the highest top in cell 1, the state in r²SCAN, r²SCAN+rVV10, PBEsol, HSE06 and DD-PBE0 has a moment of about 3 μB, but the structure was found with 1.", "In cell 1 the single points put the barrier far from the search's own, so an electronic state probably differs.", "At the highest top in cell 2, in HSE06 and DD-PBE0, much of the spin lies in the film, away from the guest.", "At the highest top in cell 2, the state in HSE06 and DD-PBE0 has a moment of about 3 μB, but the structure was found with 1.", "At the highest top in cell 2, the program questions the state or energy in HSE06 (misaligned_moment).", "The highest top in cell 2 is the highest point of a pull or a band, as no saddle converged, so it's rough.", "In cell 2 the guest leaves the film damaged, so a lower way probably exists, which may be a collective one.", "The highest top in cell 3 is the highest point of a pull or a band, as no saddle converged, so it's rough."]}, "run_times": ["further relaxations at one charge, in r²SCAN at the searches' cutoff, in our DFT code, 3 runs (144 atoms): 164 to 216 s each on one H100.", "a stretch of the search for hops, in r²SCAN at the searches' cutoff, in our DFT code, 8 runs (144 atoms): 78 to 4,277 s each on one H100.", "searches for saddles and their ends with a learned potential, and not DFT, 6 runs (144 atoms): 657 to 1,096 s each on one shared H100.", "single points in r²SCAN, with the search for lower states, in our DFT code, 11 runs (143 to 144 atoms): 147 to 1,003 s each on 8 vCPUs (AMD EPYC 9755).", "single points in r²SCAN, then r²SCAN+rVV10, then PBEsol, with the search for lower states, in our DFT code, 7 runs (144 atoms): 179 to 613 s each on 8 vCPUs (AMD EPYC 9755).", "single points in HSE06, then DD-PBE0, with the search for lower states, in our DFT code, 7 runs (144 atoms): 28 to 53 s each on one H100.", "relaxations of the film with the guest taken out, in r²SCAN at the searches' cutoff, in our DFT code, 3 runs (143 atoms): 368 to 609 s each on 4 vCPUs (AMD EPYC 9755)."]}